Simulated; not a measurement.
{"formula": "Zr4InN2", "space_group": "Cmcm", "property": "relaxed structure and formation energy", "method": {"name": "r²SCAN", "program": "dft", "known_error": "On compounds other than oxides and halides in our tests, it missed measured formation enthalpies by 0.06 eV per atom and volumes by 1.6% on average. Its competing phases and elements may have used any of our builds. Put on one zero, their energies agreed within 0.13 meV per atom in nine of ten, but about one magnetic run in fifty ended in another state."}, "notes": ["A learned potential took the relaxation's first steps, and DFT finished it. No distortion of lower symmetry was looked for, except any that an order of spins or orbitals brings, so the crystal may be unstable against one.", "The hull is built from a list of measured and predicted phases of these elements, in the same method. Most of those were relaxed by a learned potential and then loosely by DFT, which in a few left the potential's cell as it was.", "In our tests the cohesive energies of 22 transition metals missed by 0.4 eV per atom on average, and a compound carries its elements' errors in proportion.", "The states at the Fermi level are averaged over about 0.1 eV.", "A label such as Zr1 counts that element's sites, in the structure's order.", "The formation energy is relative to ω-Zr (lower in r²SCAN than its usual form), tetragonal In and N₂ molecules.", "Our list of phases has no other structure of this formula, so none was compared."], "values": {"formation_energy_eV_per_atom": -1.227, "energy_above_hull_meV_per_atom": 87, "cohesive_energy_eV_per_atom": 6.19, "band_gap_eV": 0.0, "states_at_fermi_level_per_eV_per_atom": 0.36, "unenhanced_sommerfeld_coefficient_mJ_per_K2_per_mol_of_atoms": 0.84, "density_g_per_cm3": 7.27, "volume_Å3_per_atom": 16.56, "magnetic_order": "none", "dimensions_of_bonding": 3, "is_polar": false, "nearest_neighbours_Å": {"Zr–N": 2.27, "Zr–In": 2.85}, "neighbours": {"Zr1": "4 N at 2.40 Å, 12 Zr at 3.15 to 3.57 Å and 2 In at 3.21 Å", "Zr2": "2 N at 2.29 Å (156° apart), 3 In (2 at 2.85 and 1 at 3.43 Å) and 10 Zr (4 at 3.12, 2 at 3.43 and 4 at 3.57 Å)", "Zr3": "3 N (2 at 2.27 and 1 at 2.29 Å), 2 In at 2.91 Å and 10 Zr at 2.92 to 3.56 Å", "In": "9 Zr at 2.85 to 3.43 Å and 2 In at 3.43 Å", "N": "6 Zr (2 at 2.27, 2 at 2.29 and 2 at 2.40 Å) [NZr₆ octahedron, angles 80 to 99°]"}, "lowest_mixture_of_other_formulas": [{"formula": "Zr3InN", "space_group": "Cmcm", "share_of_atoms": 0.714, "formation_energy_eV_per_atom": -1.06, "structure_is_by_analogy": true}, {"formula": "ZrN", "space_group": "P6_3/mmc", "share_of_atoms": 0.286, "formation_energy_eV_per_atom": -1.953, "structure_is_from": "our own calculations"}], "energy_above_that_mixture_meV_per_atom": 87}, "structure": {"cell": {"a": 3.43, "b": 11.416, "c": 11.84}, "sites": [["Zr", "4a", 0, 0, 0], ["Zr", "4c", 0, 0.4101, 0.25], ["Zr", "8f", 0, 0.2562, 0.5996], ["In", "4c", 0, 0.1098, 0.25], ["N", "8f", 0, 0.3678, 0.0609]], "relaxed_in": "r²SCAN", "before_relaxation": {"source": "a calculated one from the Alexandria database", "space_group": "Cmcm", "cell": {"a": 3.451, "b": 11.471, "c": 11.91}, "sites": [["Zr", "4a", 0, 0, 0], ["Zr", "4c", 0, 0.4099, 0.25], ["Zr", "8f", 0, 0.2553, 0.5996], ["In", "4c", 0, 0.1103, 0.25], ["N", "8f", 0, 0.3677, 0.0607]]}}, "notes_on_the_results": {"notes": ["Through its 4 N, Zr1 shares edges with 4 Zr, and corners with 12 Zr (Zr–N–Zr 96 to 174°). Through its 2 N, Zr2 shares corners with 10 Zr (Zr–N–Zr 86 to 158°). Through its 3 N, Zr3 shares edges with 3 Zr, and corners with 9 Zr (Zr–N–Zr 86 to 174°). That count leaves out In.", "The ZrN in the mixture lies 16 meV per atom below a measured form, which is in space group Fm-3m (COD 1538058).", "No lower state came from starting with parallel spins."]}, "run_times": {"relaxation_and_ground_state": ["The learned potential PET-MAD, first guess at the structure, which DFT may not use (14 atoms): 11 s on 4 vCPUs (AMD EPYC).", "r²SCAN single point, 2 runs (14 atoms): 9 s (180 k-points, light settings) and 26 s (48 k-points, spin-polarised) on 4 vCPUs.", "r²SCAN single point, 3 runs (14 atoms): from 6 s (180 k-points, spin-polarised, light settings) to 9 s (450 k-points) on 16 vCPUs (AMD EPYC), summing to 22 s.", "r²SCAN relaxation (14 atoms, 192 k-points, 5 steps): 59 s on 16 vCPUs (Intel Xeon).", "r²SCAN relaxation (14 atoms, 450 k-points, 4 steps): 67 s on 4 vCPUs (AMD EPYC).", "r²SCAN single point with band energies (14 atoms, 192 k-points, bands at 198 k-points): 15 s on 16 vCPUs (AMD EPYC).", "Together these used 33 vCPU-minutes."]}}